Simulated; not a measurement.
{"formula": "K4YU3S8", "space_group": "R-3m", "property": "band gap", "method": {"name": "HSE06, without phonons or spin–orbit coupling", "program": "dft", "known_error": "We have no test on such magnets, and in our tests on four magnetic dioxides of actinides HSE06 missed the measured gap by 0.3 eV on average."}, "notes": ["Whether the gap is direct is left open, since the calculated cell is nearly 4 copies of a smaller one, whose bands it folds together.", "HSE06 with spin–orbit coupling isn't set up here for magnets.", "Spin–orbit coupling, which is left out, splits a partly filled f shell, and may change this gap markedly.", "The remaining notes are on the crystal's structure and ground state.", "A partly filled 5f shell has several states in r²SCAN, and a calculation can end in one that is up to 0.1 eV per atom above the lowest, with another gap and another ranking of the magnetic orders.", "The ground state's moments on uranium are the spins alone, without the orbital moments that spin–orbit coupling brings. The real moments on uranium, and their order, may be quite different, or they may vanish.", "r²SCAN puts the filled 5f levels of uranium too high and the empty ones too low, which can close a gap, and then makes its magnetic order unreliable.", "r²SCAN+rVV10 can give a metal moments that are too large, or that the real one lacks, and can choose the wrong order."], "caution": "The crystal's structure or ground state is in some doubt; see the notes after the results.", "structure": {"cell": {"a": 8.192, "c": 21.865}, "sites": [["K", "3a", 0, 0, 0], ["K", "9e", 0.5, 0, 0], ["Y", "3b", 0, 0, 0.5], ["U", "9d", 0.5, 0, 0.5], ["S", "6c", 0, 0, 0.2361], ["S", "18h", 0.1643, 0.8357, 0.5694]], "relaxed_in": "r²SCAN+rVV10", "starting_structure": "a calculated one from the Alexandria database"}, "values": {"band_gap_eV": 0.31, "gap_type": null, "least_direct_gap_eV": null, "band_gap_with_spin_orbit_eV": null}, "ground_state": {"method": "r²SCAN+rVV10", "program": "dft", "energy_above_hull_meV_per_atom": 2, "band_gap_eV": 0.0, "band_gap_with_spin_orbit_eV": 0.0, "magnetic_order": "ferromagnetic", "kind_of_order_is_decided_in_this_method": false}, "notes_on_the_results": {"notes": ["The remaining notes are on the crystal's structure and ground state.", "The magnetic order is undecided, since the lowest states are too close to rank with confidence.", "The ground state's bands, in r²SCAN+rVV10, touch or overlap only slightly, and that functional can close a real gap.", "Spin–orbit coupling takes the ground state's density of states at the Fermi level from 0.08 to 0.13 per eV per atom."]}, "run_times": {"this_property": ["HSE06 single point with band energies, 3 runs (16 atoms, 50 k-points, spin-polarised): from 16 min to 22 min (both of those: bands at 3 k-points) on 16 vCPUs (Intel Xeon), summing to 58 min.", "HSE06 single point with band energies (16 atoms, 50 k-points, bands at 4 k-points, spin-polarised): 8.8 min on 32 vCPUs (Intel Xeon).", "PBEsol+U single point, 2 runs (16 atoms, 9 k-points, spin-polarised): 23 s to 4.1 min each on 4 vCPUs (Intel Xeon).", "PBEsol+U search for the lowest filling of the orbitals (16 atoms, 9 k-points, spin-polarised, light settings): 1.7 min on 4 vCPUs (Intel Xeon).", "Together these used 21 vCPU-hours."]}}